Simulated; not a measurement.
{"formula": "YbOsB2", "space_group": "Pnma", "property": "plasma frequency and Fermi velocity", "method": {"name": "r²SCAN", "program": "The DFT code and BoltzTraP2 26.3.1", "known_error": "In our tests on 28 metals, its plasma frequencies missed the measured ones by 13% in the median and were mostly too high, most of all in the magnets Fe and FeSn, at 1.7 and 2.6 times the measured."}, "notes": ["BoltzTraP2 interpolated the bands from 1216 irreducible k-points. The sums over the Fermi surface are at 300 K, without spin–orbit coupling. The plasma frequency is Drude's, unscreened. All electrons are taken to have one mean free path λ, which isn't calculated. Correlations that make electrons heavier are left out.", "These are the figures of the magnetic order that is given, and can change much with that order.", "The remaining notes are on the crystal's structure and ground state.", "r²SCAN binds trivalent Yb too weakly, by about 0.6 eV for each Yb atom beyond its usual error, and divalent YbCl₂ by 0.4, in our tests against measurement. It also puts Yb's filled 4f levels too high, which narrows the gap of a compound of divalent Yb or closes it."], "caution": "Some of these results are doubtful; see the notes after them.", "structure": {"cell": {"a": 5.813, "b": 5.234, "c": 6.31}, "sites": [["Yb", "4c", 0.0107, 0.25, 0.1625], ["Os", "4c", 0.1804, 0.25, 0.6874], ["B", "8d", 0.1349, 0.5769, 0.4618]], "relaxed_in": "r²SCAN", "starting_structure": "a calculated one from the Materials Project"}, "values": {"plasma_frequency_eV": 0.5, "rms_fermi_velocity_1e5_m_per_s": 1.07, "resistivity_times_mean_free_path_1e-16_ohm_m2": 237, "lowest_plasma_frequency_eV": 0.42, "highest_plasma_frequency_eV": 0.58, "resistivity_times_mean_free_path_along_best_axis_1e-16_ohm_m2": 192, "resistivity_times_mean_free_path_along_worst_axis_1e-16_ohm_m2": 312}, "ground_state": {"method": "r²SCAN", "program": "dft", "energy_above_hull_meV_per_atom": 0, "magnetic_order": "antiferromagnetic", "kind_of_order_is_decided_in_this_method": false}, "notes_on_the_results": {"notes": ["The plasma frequency is 0.58 eV along b, 0.49 along a and 0.42 along c, with a root mean square of 0.50. On their own k-mesh, these sums have 0.10 states per eV and atom at the Fermi level.", "The resistivity times λ is 192 × 10⁻¹⁶ Ω m² along b, 237 along a and 312 along c, with a harmonic mean of 237.", "In this method it has few carriers, whose number rests on a slight overlap of the bands, so these figures are only rough.", "The remaining notes are on the crystal's structure and ground state.", "The magnetic order is undecided, since the lowest states are too close to rank with confidence. Only some starts reach its moments, and DFT often gives such a metal moments that the real one lacks, so this one's may not be real.", "Spin–orbit coupling takes the ground state's density of states at the Fermi level from 0.22 to 0.54 per eV per atom. So large a change may come from a sharp peak, and is then unreliable.", "Spin–orbit coupling takes the ground state's largest spin moment from 0.21 to 0.13 μB."]}, "run_times": {"this_property": ["r²SCAN single point with band energies, 10 runs (16 atoms, 490 k-points, spin-polarised): from 7.1 min (bands at 234 k-points) to 9.3 min (bands at 405 k-points) on 16 vCPUs (AMD EPYC), summing to 82 min.", "BoltzTraP2, band interpolation and Boltzmann transport, 4 runs (16 atoms, 32 bands): from 11 s (84 irreducible k-points) to 25 s (1,216 irreducible k-points) on 4 vCPUs (AMD EPYC), summing to 61 s.", "Together these used 22 vCPU-hours."]}}